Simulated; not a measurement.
{"molecule": "Al(MeCp)Me2", "what": "The cross section and rate for the ionisation of dimethyl(methylcyclopentadienyl)aluminium by electrons, with its polarisability, in the gas", "formula": "C8H13Al", "ligands": {"MeCp": "methylcyclopentadienyl", "Me": "methyl"}, "about": "Each species is calculated as one molecule in vacuum, in its lowest form found. Molecules are chosen to fill series, and some have never been made.", "series": ["The ions of M(MeCp)Me2, in the gas", "The ions of AlMe2X, in the gas", "The ions of Al(MeCp)Meₙ, in the gas"], "method": {"structure": "The lowest form found of the neutral, a singlet, from starts that the learned potential OrbMol-v2 proposed. It was relaxed in ωB97X-D3(BJ), in PySCF.", "cross_section": "The binary-encounter-Bethe (BEB) model of Kim and Rudd (Phys. Rev. A 50, 3954), a formula with no fitted constant, on the binding and kinetic energies of Hartree–Fock orbitals from PySCF 2.15.1. Those are in def2-TZVP. The level with the largest share (99%) of the orbital that ωB97X-D3(BJ)'s ion lacks is moved to ωB97M-V's vertical ionisation energy, as is any that lies above that, and the others keep Hartree–Fock's energies, which are often too deep. The rates depend strongly on those levels, so they're rougher than the peak. It's the total over all the ions that a collision gives, but leaves out excitation followed by autoionisation. Orbitals of like energies are listed together. Atoms beyond Ne have that basis uncontracted, and SBKJC core potentials, after Huo and Kim (Chem. Phys. Lett. 319, 576). Ionisation from those cores is left out.", "on_G₀W₀'s_levels": "The same sum, on ωB97X-D3(BJ)'s orbitals in that basis, with their binding energies from PySCF's G₀W₀ (density-fitted, by analytic continuation), and with no level moved. Each estimates a band of the photoelectron spectrum, without spin–orbit coupling, though beyond about 20 eV a real band often breaks up into satellites. Levels that DFT puts deeper than 40 eV only keep DFT's energies, and are marked so. A level's make-up is Löwdin's, in the free atoms' orbitals.", "dipole_and_polarisability": "ωB97M-V without its VV10 term, in PySCF, with all electrons in x2c-TZVPPall and diffuse functions. The polarisability is the electronic part alone, from the dipole in small static fields."}, "checks_against_measurements": ["On 13 measured peak cross sections of main-group molecules (etchants, CO2 and halides of Si, Ga, Ge and Sn), BEB on Hartree–Fock's levels is off by a mean of 1.54 Å² (20.6%), and it misses the limits that were set beforehand (20% in values, 50% in their differences, and 85% of those with the right sign). Its mean signed error is -9.8%, and its largest is 3.71 Å². Its differences between related molecules are 38% off, and 10 of the 11 that are clearly not zero have the right sign. On those 13, BEB on G₀W₀'s levels is off by 22.7%, and misses the limits too. On 7 more (alcohols, oxides of nitrogen and C2H2), which are too few to judge, the two are off by 12.5% and 20.6%, or 16.1% and 19.5% with a rough value for SiMe4.", "The rates, and the cross sections away from the peak, aren't checked.", "On 240 measured photoelectron bands up to 20 eV, of 50 small closed-shell molecules with no metal (matched in order), G₀W₀ is off by a mean of 0.24 eV (1.6%) and at most 1.0 eV, which passes the limit of 3% that was set beforehand. On 58 measured first bands of closed shells, many with heavy atoms, G₀W₀ is off by a mean of 0.15 eV (1.3%) and at most 0.5 eV, which passes the limit of 3% that was set beforehand. Radicals' aren't checked.", "On 16 measured polarisabilities (of hydrides, halides, three metallocenes and OsO4), ωB97M-V is off by a mean of 0.31 Å³ (3.6%), which passes the limit of 6% that was set beforehand, as do its trends. It had no case like this one, so this counts as unchecked."], "vertical_ionisation_energy_eV": {"ωB97M-V": 7.95, "PBE0-D3(BJ)": 7.69, "r²SCAN-D4": 7.55, "B2GP-PLYP-D3(BJ)": 7.92, "CCSD(T)": 8.04}, "Hartree–Fock_orbitals_[binding_eV,kinetic_eV,electrons]": [[8.2, 32.4, 2, "moved to the ionisation energy"], [9.4, 27.2, 2], [10.6, 26.4, 2], [11.8, 24.5, 2], [13.7, 32.4, 2], [13.8, 26.8, 4], [14.1, 24.3, 2], [14.3, 31.3, 4], [15.0, 32.7, 4], [15.1, 28.3, 2], [15.9, 28.5, 2], [16.7, 22.0, 2], [18.7, 30.8, 2], [19.9, 33.0, 2], [20.5, 35.0, 2], [24.3, 32.0, 4], [24.8, 38.6, 2], [26.4, 40.6, 2], [27.9, 38.1, 2], [32.5, 36.8, 2], [305.4, 435.9, 16]], "BEB_cross_section_Å²": {"8 eV": 0.0104, "10 eV": 0.567, "12 eV": 1.54, "15 eV": 3.57, "20 eV": 8.46, "30 eV": 15.5, "50 eV": 21.2, "70 eV": 22.3, "100 eV": 21.5, "200 eV": 16.8, "500 eV": 9.69, "1000 eV": 5.84}, "its_peak": {"eV": 71, "Å²": 22.3}, "BEB_rate_coefficient_for_Maxwellian_electrons_m³_per_s": {"kT = 2 eV": {"value": 8.4e-16, "with_the_methods'_highest_and_lowest_ionisation_energies": [8.2e-16, 9.9e-16]}, "kT = 3 eV": {"value": 5.6e-15, "with_the_methods'_highest_and_lowest_ionisation_energies": [5.5e-15, 6.1e-15]}, "kT = 5 eV": {"value": 3.2e-14, "with_the_methods'_highest_and_lowest_ionisation_energies": [3.2e-14, 3.4e-14]}, "kT = 10 eV": {"value": 1.6e-13, "with_the_methods'_highest_and_lowest_ionisation_energies": [1.6e-13, 1.6e-13]}}, "on_G₀W₀'s_levels": {"G₀W₀_levels_[binding_eV,kinetic_eV,electrons,make-up]": [[8.1, 34.1, 2, "90% C 2p"], [9.3, 28.9, 2, "90% C 2p"], [10.0, 27.4, 2, "77% C 2p"], [11.1, 25.0, 2, "75% C 2p"], [12.7, 35.4, 2, "71% C 2p, 27% H 1s"], [13.0, 38.0, 2, "85% C 2p"], [13.1, 26.5, 4, "58% C 2p, 38% H 1s"], [13.4, 25.0, 4, "61% C 2p, 34% H 1s"], [13.7, 35.6, 4, "73% C 2p, 24% H 1s"], [14.1, 25.1, 2, "66% C 2p, 26% H 1s"], [14.8, 29.0, 2, "61% C 2p, 33% H 1s"], [15.1, 22.4, 2, "79% C 2p"], [16.9, 32.7, 2, "62% C 2p, 21% H 1s"], [17.9, 32.4, 2, "53% C 2p, 25% H 1s"], [18.2, 35.7, 2, "52% C 2p, 23% C 2s"], [21.3, 32.9, 4, "50% C 2s, 38% H 1s"], [21.7, 39.2, 2, "46% C 2s, 28% C 2p"], [22.6, 41.3, 2, "54% C 2s, 30% C 2p"], [24.1, 38.6, 2, "57% C 2s, 24% C 2p"], [27.4, 37.2, 2, "62% C 2s, 25% C 2p"], [279.4, 435.4, 16, "99% C 1s", "DFT's"]], "BEB_cross_section_Å²": {"10 eV": 0.518, "12 eV": 1.67, "15 eV": 4.41, "20 eV": 10.1, "30 eV": 18.0, "50 eV": 24.0, "70 eV": 24.9, "100 eV": 23.8, "200 eV": 18.4, "500 eV": 10.6, "1000 eV": 6.37}, "its_peak": {"eV": 68, "Å²": 24.9}, "BEB_rate_coefficient_for_Maxwellian_electrons_m³_per_s": {"kT = 2 eV": 9.2e-16, "kT = 3 eV": 6.4e-15, "kT = 5 eV": 3.8e-14, "kT = 10 eV": 1.8e-13}, "agreement": "Its first level, at 8.12 eV, is 2% above ωB97M-V's vertical ionisation energy. Its peak is 12% above that on Hartree–Fock's levels, and its rate at kT = 3 eV is 15% above theirs."}, "in_ωB97M-V": {"dipole_moment_D": 1.32, "mean_polarisability_Å³": 17.2}, "atoms_in_ωB97X-D3(BJ)_Å": "Al 0.000 0.000 0.000; C -1.399 -0.051 -1.757; C -1.219 -1.383 -1.290; C -0.580 -2.513 -2.043; C -1.730 -1.432 0.036; C -2.323 -0.165 0.338; C -2.121 0.681 -0.761; H -1.098 0.320 -2.738; H -0.110 -3.234 -1.359; H 0.190 -2.148 -2.737; H -1.337 -3.054 -2.634; H -1.728 -2.313 0.681; H -2.767 0.117 1.293; H -2.380 1.738 -0.814; C 1.718 -0.897 -0.365; H 2.532 -0.416 0.204; H 1.999 -0.854 -1.432; H 1.714 -1.966 -0.089; C 0.276 1.520 1.212; H 0.725 1.159 2.156; H -0.620 2.105 1.467; H 1.020 2.211 0.773", "run_times": ["ωB97X-D3(BJ) relaxations of a neutral species, with its vibrations, and its single points in four functionals and with spin–orbit coupling, and its ions at that structure, its Hartree–Fock orbitals and its dipole in small fields, in PySCF (22 atoms): 854 s on 8 vCPUs (AMD EPYC).", "ωB97X-D3(BJ) single points of a neutral and its cation, with the neutral's Hartree–Fock orbitals and G0W0 levels, in PySCF (22 atoms): 208 s on 8 vCPUs (AMD EPYC)."]}